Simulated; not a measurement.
{"formula": "KNdTe2", "space_group": "R-3m", "property": "orbital make-up of the electronic states", "method": {"name": "r²SCAN+rVV10, with Löwdin's projections of the states", "program": "our DFT code", "known_error": "In our tests on 61 crystals, our DFT code and VASP agreed within 0.05 eV on a centre and 1 point on a share nine times in ten, but another choice of orbitals often changes a share by 10 to 60% of itself, and typically moves a centre by 0.1 eV, or by 0.3 for an early metal's d and 0.7 for a metal's p."}, "notes": ["Our DFT code projects the states on free atoms' orbitals, made orthogonal by Löwdin's method, and our own script averages over energy, so counts and shares are approximate.", "A shell's centre is the mean energy of the middle 80% of its filled states, over all its element's atoms, and its marks are the means around their 10% and 90% points. Its count includes its share of the bonds, so a formally empty shell has one too.", "Energies are from the valence-band top, and states are counted down to −17 eV. A shell may have gaps between its marks, so its centre is a mean and needn't be a level. Weight in a distant band can pull a mark far out, and the centre too.", "The shares of the highest filled and the lowest empty state are means over any states that are degenerate with them. Those within 0.3 eV can differ, since a flatter band nearby can outweigh that state.", "The rest of the states lies in shells that aren't named, such as most elements' outer s, or in no orbital, as between the atoms. Most metals' empty p shells aren't projected on, so their neighbours' counts and shares take in part of that weight.", "The d shell of Nd is wide enough to take in part of the neighbours' states, so its weight in the filled states can be too high.", "These states are calculated without spin–orbit coupling, which would split Te 5p.", "The remaining notes are on the crystal's structure and ground state.", "Nd is calculated as trivalent, with its 4f electrons held in the core, so their moment and levels are left out. Its PAW file is pslibrary's, regenerated with an added f projector that was set by agreement with VASP.", "The gap in r²SCAN+rVV10 is typically 20 to 30% too narrow, by our tests.", "With spin–orbit coupling a gap in r²SCAN+rVV10 is usually too narrow, so it needn't be nearer the real one than the gap without.", "The ground state's values with spin–orbit coupling are our DFT code's without it, plus the changes that VASP finds in r²SCAN, since our DFT code can't add it with our PAW files that hold 4f electrons in the core."], "caution": "The crystal's structure or ground state is in some doubt; see the notes after the results.", "values": {"filled_shells": {"K 3p": {"electrons_per_atom": 6.0, "centre_eV": -13.62, "lower_mark_eV": -13.7, "upper_mark_eV": -13.6}, "Nd 5d": {"electrons_per_atom": 1.9, "centre_eV": null, "lower_mark_eV": null, "upper_mark_eV": -1.1}, "Te 5s": {"electrons_per_atom": 1.7, "centre_eV": -9.96, "lower_mark_eV": -10.2, "upper_mark_eV": -9.8}, "Te 5p": {"electrons_per_atom": 4.8, "centre_eV": -1.53, "lower_mark_eV": -2.5, "upper_mark_eV": -0.6}}, "shares_within_0.3_eV_of_the_valence_band_top_percent": {"Te 5p": 94, "Nd 5d": 4, "the rest": 2}, "shares_within_0.3_eV_of_the_conduction_band_bottom_percent": {"Nd 5d": 79, "Te 5p": 8, "the rest": 12}, "shares_of_the_highest_filled_state_percent": {"Te 5p": 99, "the rest": 1}, "shares_of_the_lowest_empty_state_percent": {"Nd 5d": 80, "Te 5p": 6, "the rest": 13}}, "structure": {"cell": {"a": 4.583, "c": 24.335}, "sites": [["K", "3a", 0, 0, 0], ["Nd", "3b", 0, 0, 0.5], ["Te", "6c", 0, 0, 0.2395]], "relaxed_in": "r²SCAN+rVV10", "starting_structure": "a measured one from the Crystallography Open Database"}, "ground_state": {"method": "r²SCAN+rVV10", "program": "our DFT code", "energy_above_hull_meV_per_atom": 0, "magnetic_order_without_4f_moments": "none"}, "notes_on_the_results": {"notes": ["Part of Nd 5d lies far down, among the s bands, which pull its lower mark down to −7.9 eV, and can pull its centre too, which comes out at −2.18 eV, so neither is given as a value.", "The highest energy at which K 3p holds most of the states is −13.57 eV, and the next band begins 3.00 eV above that.", "The remaining notes are on the crystal's structure and ground state.", "The ground state's band edges weren't searched for again with spin–orbit coupling, so its gap with that may be too wide."]}, "run_times": {"this_property": ["Our DFT code, r²SCAN+rVV10 single point with density of states (4 atoms, 7×7×7 k-mesh, 14×14×14 k-mesh for the density of states): 14 s on 16 vCPUs (AMD EPYC)."]}}